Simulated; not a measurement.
{"formula": "AgPS2", "space_group": "R-3", "property": "relaxed structure and formation energy", "method": {"name": "r²SCAN", "program": "dft", "known_error": "On compounds other than oxides and halides in our tests, it missed measured formation enthalpies by 0.06 eV per atom and volumes by 1.6% on average. Its competing phases and elements may have used any of our builds. Put on one zero, their energies agreed within 0.13 meV per atom in nine of ten, but about one magnetic run in fifty ended in another state."}, "notes": ["A learned potential took the relaxation's first steps, and DFT finished it. No distortion of lower symmetry was looked for, except any that an order of spins or orbitals brings, so the crystal may be unstable against one.", "The hull is built from a list of measured and predicted phases of these elements, in the same method. Most of those were relaxed by a learned potential and then loosely by DFT, which in a few left the potential's cell as it was.", "In our tests the cohesive energies of 22 transition metals missed by 0.4 eV per atom on average, and a compound carries its elements' errors in proportion.", "A label such as S1 counts that element's sites, in the structure's order.", "The formation energy is relative to fcc Ag, black P (measured enthalpies usually start from red P or else from white P, which lies higher) and orthorhombic S₈.", "r²SCAN puts Cu's and Ag's filled d levels too high, so such a compound's gap is typically 0.6 to 1.1 eV too narrow, and can close."], "values": {"formation_energy_eV_per_atom": -0.18, "energy_above_hull_meV_per_atom": 68, "cohesive_energy_eV_per_atom": 3.22, "band_gap_eV": 2.03, "gap_is_direct": false, "least_direct_gap_eV": 2.14, "density_g_per_cm3": 3.95, "volume_Å3_per_atom": 21.31, "magnetic_order": "none", "dimensions_of_bonding": 3, "is_polar": false, "nearest_neighbours_Å": {"P–S": 2.1, "Ag–S": 2.61}, "neighbours": {"Ag": "6 S (4 at 2.61 to 2.66 and 2 at 3.07 to 3.32 Å)", "P": "3 S (1 at 2.10, 1 at 2.18 and 1 at 2.19 Å)", "S1": "1 P at 2.10 Å and 3 Ag (1 at 2.61, 1 at 2.64 and 1 at 2.66 Å)", "S2": "2 P at 2.18 and 2.19 Å (101° apart) and 3 Ag (1 at 2.65, 1 at 3.07 and 1 at 3.32 Å)"}, "shortest_distances_of_other_pairs_Å": {"Ag–P": 3.48, "Ag–Ag": 3.72}, "lowest_mixture_of_other_formulas": [{"formula": "Ag2PS3", "space_group": "P2_12_12_1", "share_of_atoms": 0.75, "formation_energy_eV_per_atom": -0.266, "structure_is_from": "the Materials Project"}, {"formula": "PS", "space_group": "P2_1/c", "share_of_atoms": 0.25, "formation_energy_eV_per_atom": -0.194, "structure_is_by_analogy": true}], "energy_above_that_mixture_meV_per_atom": 68}, "structure": {"cell": {"a": 13.562, "c": 9.632}, "sites": [["Ag", "18f", 0.0061, 0.4163, 0.3172], ["P", "18f", 0.0421, 0.16, 0.2864], ["S", "18f", 0.0296, 0.444, 0.8322], ["S", "18f", 0.041, 0.1576, 0.8182]], "relaxed_in": "r²SCAN", "before_relaxation": {"source": "a guess, made by putting other elements into another crystal's structure, and relaxing or resizing it with learned potentials", "space_group": "R-3", "cell": {"a": 13.663, "c": 9.574}, "sites": [["Ag", "18f", 0.0063, 0.414, 0.3178], ["P", "18f", 0.042, 0.1587, 0.2842], ["S", "18f", 0.0307, 0.4456, 0.8306], ["S", "18f", 0.0413, 0.1577, 0.8207]]}}, "notes_on_the_results": {"notes": ["Through its 6 S, Ag shares edges with 5 Ag and 2 P, and corners with 2 Ag (Ag–S–Ag 141°) and 5 P. Through its 3 S, P shares edges with 2 Ag, and corners with 5 Ag and 2 P (P–S–P 101°).", "The PS in the mixture lies 30 meV per atom below a measured form, which is in space group C2/c (COD 2106562).", "Learned potentials relaxed some other structures of this formula and put them higher, and DFT didn't calculate them, so one may still be lower. The nearest are in space groups C2/c and P1, and are estimated to lie about 10 and 55 meV per atom higher.", "The relaxed crystal is itself among the listed phases, one built by analogy with a form of AgAsS₂.", "No moments survive from a start with parallel spins.", "The band gap is indirect, from the zone-boundary point k = (0.5, 0.5, 0) to a point near k = (0.1, 0.4, 0.3). The least direct gap lies at a point near k = (0.07, 0.87, 0). Here k is in the reciprocal axes of the conventional cell."]}, "run_times": {"relaxation_and_ground_state": ["The learned potential PET-MAD, first guess at the structure, which DFT may not use (24 atoms): 16 s on 4 vCPUs (Intel Xeon).", "r²SCAN single point, 2 runs (24 atoms): 7 s (3×3×3 k-mesh, spin-polarised) and 9 s (100 k-points) on 16 vCPUs.", "r²SCAN relaxation (24 atoms, 3×3×3 k-mesh, 7 steps): 7 s on 16 vCPUs (AMD EPYC).", "r²SCAN single point with band energies, 3 runs (24 atoms, 3×3×3 k-mesh): from 9 s (bands at 19 k-points) to 14 s (bands at 66 k-points) on 16 vCPUs (AMD EPYC), summing to 34 s.", "Together these used 16 vCPU-minutes."]}}